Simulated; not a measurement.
{"formula": "AgBiSnS3", "space_group": "P2_1/m", "property": "Seebeck coefficient against doping and temperature", "of": {"carriers": "electrons"}, "method": {"name": "Boltzmann equation at a constant relaxation time, on r²SCAN's bands with spin–orbit coupling and without rVV10", "program": "The DFT code and BoltzTraP2 26.3.1", "known_error": "In our tests on 18 doped crystals with gaps under 1 eV in r²SCAN, it missed 76 measured coefficients by 24 μV/K in the median, and nine in ten by under 100. Our checks add no k-points between the lines that a note describes, so a value can occasionally be off by several times what they show, above all where many bands cross near an edge, as in a supercell."}, "notes": ["Each mass is that of one parabolic band with as many electrons and the same conductivity or Seebeck coefficient. Those are of the electrons alone, and count the undoped crystal's own among them.", "The values without an axis are for grains of all orientations side by side. In so low a symmetry the axes are the conductivity's principal ones, which are found anew at each doping and temperature.", "While one sign of carrier conducts, the coefficient depends on how the relaxation time changes with energy, and not on its length. The second set of values has scattering in proportion to the density of states, which in doped crystals missed measurements by more, nearly always falling short, and sometimes had the wrong sign.", "Doping only moves the Fermi level in the static crystal's bands, which is crude at 10²¹ per cm³. Phonon drag and polarons are left out, and whether the crystal can be so doped or so heated isn't calculated.", "The remaining notes are on the crystal's structure and ground state.", "r²SCAN+rVV10 puts Cu's and Ag's filled d levels too high, so such a compound's gap is typically 0.6 to 1.1 eV too narrow, and can close.", "With spin–orbit coupling a gap in r²SCAN+rVV10 is usually too narrow, so it needn't be nearer the real one than the gap without."], "caution": "Some of these results are doubtful; see the notes after them.", "structure": {"cell": {"a": 8.825, "b": 3.921, "c": 8.514, "beta": 98.43}, "sites": [["Ag", "2e", 0.1026, 0.25, 0.0695], ["Bi", "2e", 0.6408, 0.25, 0.6802], ["Sn", "2e", 0.7696, 0.25, 0.2168], ["S", "2e", 0.336, 0.25, 0.581], ["S", "2e", 0.3904, 0.25, 0.1118], ["S", "2e", 0.9998, 0.25, 0.7562]], "relaxed_in": "r²SCAN+rVV10", "starting_structure": "a calculated one from the Alexandria database"}, "values": {"net_doping_per_cm3": [1e+18, 1e+19, 1e+20, 1e+21], "seebeck_coefficient_microvolt_per_K": {"300 K": [-539, -342, -160, -65], "600 K": [-650, -453, -262, -106], "900 K": [-421, -504, -314, -133]}, "seebeck_coefficient_with_scattering_by_density_of_states_microvolt_per_K": {"300 K": [-494, -298, -114, -29], "600 K": [-579, -382, -190, -52], "900 K": [-322, -432, -244, -81]}, "seebeck_coefficient_by_axis_microvolt_per_K": {"best conducting": {"300 K": [-535, -338, -150, -61], "600 K": [-631, -434, -244, -102], "900 K": [-506, -492, -302, -130]}, "second": {"300 K": [-543, -347, -170, -65], "600 K": [-658, -462, -271, -107], "900 K": [-317, -506, -319, -134]}, "third": {"300 K": [-543, -348, -187, -73], "600 K": [-699, -502, -310, -114], "900 K": [-458, -534, -341, -140]}}, "conductivity_over_relaxation_time_1e18_per_ohm_m_s": {"300 K": [0.044, 0.44, 4.0, 34], "600 K": [0.037, 0.37, 3.6, 31], "900 K": [0.053, 0.32, 3.1, 27]}, "conductivity_over_relaxation_time_by_axis_1e18_per_ohm_m_s": {"best conducting": {"300 K": [0.075, 0.75, 6.9, 46], "600 K": [0.057, 0.57, 5.4, 41], "900 K": [0.07, 0.46, 4.4, 36]}, "second": {"300 K": [0.045, 0.44, 4.1, 39], "600 K": [0.04, 0.4, 3.9, 36], "900 K": [0.065, 0.36, 3.5, 31]}, "third": {"300 K": [0.013, 0.13, 1.1, 16], "600 K": [0.014, 0.14, 1.4, 15], "900 K": [0.024, 0.15, 1.5, 14]}}, "undoped_seebeck_coefficient_microvolt_per_K": {"600 K": -39, "900 K": -77}, "undoped_seebeck_coefficient_with_scattering_by_density_of_states_microvolt_per_K": {"600 K": 95, "900 K": 11}, "undoped_seebeck_coefficient_by_axis_microvolt_per_K": {"best conducting": {"600 K": 198, "900 K": 80}, "second": {"600 K": -334, "900 K": -250}, "third": {"600 K": -12, "900 K": -124}}, "undoped_conductivity_over_relaxation_time_1e18_per_ohm_m_s": {"600 K": 0.0011, "900 K": 0.041}, "undoped_conductivity_over_relaxation_time_by_axis_1e18_per_ohm_m_s": {"best conducting": {"600 K": 0.0016, "900 K": 0.057}, "second": {"600 K": 0.0013, "900 K": 0.047}, "third": {"600 K": 0.00045, "900 K": 0.018}}, "undoped_carriers_of_each_sign_per_cm3": {"600 K": 1.5e+16, "900 K": 6.9e+17}, "fermi_level_above_the_conduction_band_bottom_eV": {"300 K": [-0.1, -0.04, 0.03, 0.19], "600 K": [-0.26, -0.14, -0.01, 0.17], "900 K": [-0.43, -0.27, -0.09, 0.14]}, "conductivity_mass_in_electron_masses": {"300 K": [0.64, 0.64, 0.7, 0.83], "600 K": [0.76, 0.76, 0.78, 0.92], "900 K": [0.88, 0.88, 0.89, 1.0]}, "seebeck_mass_in_electron_masses": {"300 K": [1.4, 1.4, 1.4, 2.2], "600 K": [1.7, 1.7, 1.7, 1.9], "900 K": [1.8, 1.8, 1.8, 1.7]}, "highest_power_factor_over_relaxation_time_1e10_W_per_m_K2_s": {"300 K": 16, "600 K": 37, "900 K": 51}, "doping_at_that_power_factor_per_cm3": {"300 K": 7e+20, "600 K": 6e+20, "900 K": 6e+20}, "seebeck_coefficient_at_that_power_factor_microvolt_per_K": {"300 K": -81, "600 K": -140, "900 K": -168}, "with_a_coefficient_of_at_least_100_microvolt_per_K": {"highest_power_factor_over_relaxation_time_1e10_W_per_m_K2_s": {"300 K": 13}, "doping_at_that_power_factor_per_cm3": {"300 K": 4e+20}, "seebeck_coefficient_at_that_power_factor_microvolt_per_K": {"300 K": -101}}, "gap_of_these_bands_eV": 0.94}, "ground_state": {"method": "r²SCAN+rVV10", "program": "dft", "energy_above_hull_meV_per_atom": 111, "magnetic_order": "none"}, "notes_on_the_results": {"notes": ["The undoped crystal's own electrons and holes change the coefficient by 10 μV/K or more up to 10¹⁸ per cm³ at 900 K, and the second set's often at heavier doping and lower temperature too. Those values hang on the gap, and on giving electrons and holes the same relaxation time. r²SCAN usually makes a gap too narrow. HSE06 gives these bands a gap of 1.23 eV.", "The bands have a gap of 0.94 eV, against a gap of 1.20 eV without spin–orbit coupling.", "Within 0.3 eV of their bottom, the conduction bands have minima at a point near k = (0.52, 0, −0.29) (2 valleys), at a point near k = (0.5, 0.07, 0) (2 valleys), at a point near k = (0.31, 0.4, 0.19) (4 valleys, 0.11 eV higher) and at a point near k = (0.42, 0, 0.19) (2 valleys, 0.22 eV higher). Here k is in the reciprocal axes of the conventional cell. Valleys with a barrier of under 15 meV between them count as one. Where two bands cross, the interpolation can make the crossing look like a valley.", "The sums count the calculated bands' states within 1.2 eV of the band edges, with BoltzTraP2's limit on the Fermi function's argument (fd._FD_XMAX) set to 60. For the second set, our script finds the mean squared velocity at each energy in bins of 0.005 meV, on up to eight randomly shifted k-meshes.", "BoltzTraP2 interpolated the bands from 1,477 k-points that symmetry leaves distinct, and misses further points near the edges by about 1 meV. The crystal's lattice planes lie up to 8.7 Å apart, so each k-point near a band edge was put on a line of 12 across the zone, at right angles to those planes. As a check, the sums were repeated with lines of half as many, and with a Fourier series that is smoother from one line to the next, each time with other random shifts. That changes the given tables of Seebeck coefficients and conductivities by 2% or less, with a coefficient's size taken as at least 86 μV/K and at most 500.", "The undoped values hang on the gap, and the coefficient above all on the assumption that electrons and holes have the same relaxation time. At 600 and 900 K the two sets disagree even in its sign, so the bands alone don't settle it. At 600 K they hold only for a perfect crystal, since a real one's defects can outnumber so few carriers. At 300 K so few carriers cross the gap that they aren't given.", "The highest power factor is sought among the dopings of 10¹⁷ to 10²¹ per cm³ that give the coefficient the carriers' own sign, and leave the Fermi level within 0.5 eV of the gap. At 300 K its coefficient is under 100 μV/K in size, so the carriers' own conduction of heat would leave a poor thermoelectric."]}, "run_times": {"this_property": ["r²SCAN single point, 2 runs (12 atoms): 10 s (36 k-points) and 26 s (150 k-points) on 4 vCPUs (AMD EPYC).", "r²SCAN single point with band energies (12 atoms, 36 k-points, bands at 93 k-points): 12 s on 16 vCPUs (AMD EPYC).", "r²SCAN single point with band energies, 3 runs (12 atoms, 36 k-points): from 12 s (bands at 15 k-points) to 20 s (bands at 31 k-points) on 4 vCPUs (AMD EPYC), summing to 48 s.", "r²SCAN+SOC single point with band energies, 3 runs (12 atoms, 36 k-points): from 30 s (bands at 48 k-points) to 2.3 min (bands at 267 k-points) on 16 vCPUs (Intel Xeon), summing to 4.9 min.", "r²SCAN+SOC single point with band energies, 4 runs (12 atoms, 36 k-points, bands at 241 k-points): 2.8 to 5.7 min each on 16 vCPUs (Intel Xeon), summing to 16 min.", "BoltzTraP2, band interpolation and Boltzmann transport, 3 runs (12 atoms, 10 bands): from 19 s to 25 s (both of those: 1,477 irreducible k-points) on 4 vCPUs (AMD EPYC), summing to 65 s.", "BoltzTraP2, band interpolation and search for valleys (12 atoms, 10 bands, 519 irreducible k-points): 6 s on 4 vCPUs (Intel Xeon).", "Together these used 5.9 vCPU-hours."]}}